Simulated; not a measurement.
{"formula": "Cu2MnF8", "space_group": "I-42m", "property": "phonon spectrum", "method": {"name": "harmonic phonons by finite displacements in r²SCAN+U", "program": "Our DFT code for the forces and phonopy 4.13 for the interpolation, with our own scripts for the force constants and sums", "known_error": "In our tests of r²SCAN, 11 of 136 crystals with a measured structure had an imaginary mode, and in 7 crystals whose lowest mode was at 20i to 73i cm⁻¹, VASP's lay within 9 cm⁻¹ of it."}, "notes": ["The force constants are from frozen waves at 4 distinct wavevectors, on a superlattice that is at least 9 Å across.", "The zone's boundary is listed only where a wave doubles the cell.", "A negative frequency is an imaginary one.", "Wavevectors q are in the reciprocal axes of the conventional cell.", "The remaining notes are on the crystal's structure and ground state.", "r²SCAN+U can choose the wrong magnetic order, or give one to a crystal that really has none."], "caution": "Some of these results are doubtful; see the notes after them.", "structure": {"cell": {"a": 4.587, "c": 10.867}, "sites": [["Cu", "4e", 0, 0, 0.3183], ["Mn", "2a", 0, 0, 0], ["F", "8i", 0.2074, 0.2074, 0.1854], ["F", "8i", 0.2241, 0.2241, 0.4323]], "relaxed_in": "r²SCAN+U (U = 1.7 eV on Mn)", "starting_structure": "a calculated one from the Open Quantum Materials Database"}, "values": {"has_imaginary_modes": true, "most_imaginary_frequency_cm-1": -83, "most_imaginary_at": "Γ", "highest_frequency_cm-1": 509, "optical_frequencies_at_gamma_cm-1": [-83, 133, 137, 185, 185, 191, 207, 207, 230, 230, 259, 278, 278, 293, 293, 301, 303, 311, 325, 325, 345, 352, 358, 405, 405, 433, 458, 474, 474, 475], "frequencies_at_zone_boundary_cm-1": {"q = (1/2, 0, 1/2)": [-79, 107, 115, 119, 134, 166, 175, 182, 185, 189, 216, 229, 238, 243, 252, 258, 280, 287, 297, 299, 320, 322, 334, 342, 377, 378, 383, 419, 443, 464, 470, 494, 496], "q = (1/2, 1/2, 0)": [-51, 120, 124, 138, 145, 159, 172, 181, 181, 182, 207, 210, 216, 220, 234, 241, 252, 278, 309, 325, 327, 335, 337, 359, 370, 391, 409, 422, 436, 467, 469, 473, 486], "q = (0, 0, 1)": [47, 67, 67, 83, 120, 120, 128, 182, 202, 202, 223, 231, 231, 249, 256, 258, 258, 299, 299, 319, 324, 326, 344, 344, 353, 372, 417, 417, 417, 474, 474, 477, 509]}, "dispersion_cm-1": {"(ζ, 0, 0)": {"ζ = 0": [-83, 0, 0, 0, 133, 137, 185, 185, 191, 207, 207, 230, 230, 259, 278, 278, 293, 293, 301, 303, 311, 325, 325, 345, 352, 358, 405, 405, 433, 458, 474, 474, 475], "ζ = 1/4*": [-88, 57, 82, 109, 139, 146, 157, 170, 203, 207, 209, 222, 244, 261, 263, 275, 278, 289, 305, 306, 316, 318, 319, 356, 358, 372, 388, 395, 442, 469, 472, 481, 487], "ζ = 1/2*": [-80, 103, 111, 119, 145, 146, 171, 179, 192, 216, 219, 219, 232, 243, 247, 274, 280, 284, 284, 300, 316, 323, 332, 349, 377, 378, 386, 423, 434, 463, 473, 494, 496], "ζ = 1": [47, 67, 67, 83, 120, 120, 128, 182, 202, 202, 223, 231, 231, 249, 256, 258, 258, 299, 299, 319, 324, 326, 344, 344, 353, 372, 417, 417, 417, 474, 474, 477, 509]}, "(ζ, ζ, 0)": {"ζ = 0": [-83, 0, 0, 0, 133, 137, 185, 185, 191, 207, 207, 230, 230, 259, 278, 278, 293, 293, 301, 303, 311, 325, 325, 345, 352, 358, 405, 405, 433, 458, 474, 474, 475], "ζ = 1/8*": [-85, 41, 41, 90, 134, 139, 161, 190, 192, 208, 212, 227, 234, 267, 270, 278, 280, 281, 304, 311, 312, 317, 329, 352, 356, 364, 387, 407, 437, 469, 472, 474, 483], "ζ = 1/4*": [-80, 80, 82, 140, 141, 145, 155, 169, 195, 201, 217, 226, 228, 254, 257, 262, 266, 285, 307, 312, 315, 321, 334, 354, 364, 378, 389, 410, 434, 469, 472, 479, 492], "ζ = 1/2": [-51, 120, 124, 138, 145, 159, 172, 181, 181, 182, 207, 210, 216, 220, 234, 241, 252, 278, 309, 325, 327, 335, 337, 359, 370, 391, 409, 422, 436, 467, 469, 473, 486]}, "(0, 0, ζ)": {"ζ = 0": [-83, 0, 0, 0, 133, 137, 185, 185, 191, 207, 207, 230, 230, 259, 278, 278, 293, 293, 301, 303, 311, 325, 325, 345, 352, 358, 405, 405, 433, 458, 474, 474, 475], "ζ = 1/2*": [28, 44, 44, 80, 80, 147, 147, 187, 190, 213, 213, 242, 242, 251, 251, 256, 276, 298, 298, 316, 319, 326, 337, 337, 351, 378, 411, 411, 420, 470, 474, 474, 491], "ζ = 1": [47, 67, 67, 83, 120, 120, 128, 182, 202, 202, 223, 231, 231, 249, 256, 258, 258, 299, 299, 319, 324, 326, 344, 344, 353, 372, 417, 417, 417, 474, 474, 477, 509]}}, "density_of_states": {"bin_width_cm-1": 40, "percent_of_modes": [0, 1, 5, 10, 9, 11, 12, 11, 10, 8, 6, 8, 5], "percent_imaginary": 2.9}, "mean_frequency_cm-1": null, "zero_point_energy_meV_per_atom": null, "vibrational_entropy_J_per_K_mol_atoms": null, "isochoric_heat_capacity_J_per_K_mol_atoms": null}, "ground_state": {"method": "r²SCAN+U", "program": "our DFT code", "energy_above_hull_meV_per_atom": 117, "magnetic_order": "antiferromagnetic"}, "notes_on_the_results": {"notes": ["No Born charges could be had, so the LO–TO splitting is left out near Γ, and the top of each band of modes may be too low. So may the highest frequency, and any gap between the bands may be too wide or not be real.", "There are imaginary modes at 3 of the 4 wavevectors that were calculated. The lowest calculated mode is 83i cm⁻¹ at Γ. It has 62% of its kinetic energy on Mn and 38% on F, and moves the atoms mostly along c. Mn moves furthest. So the crystal would distort at 0 K, unless zero-point motion prevents it. Heat can make such a structure stable, which harmonic phonons can't show.", "The sums over the modes don't count as values, since they need every mode to be real. With every imaginary mode, which is 2.9% of all, taken as a real one of the same size, the sums over the zone give a mean frequency of 279 cm⁻¹, a zero-point energy of 51.9 meV per atom, and at 298 K an entropy of 22.5 and a heat capacity of 21.1 J/(K·mol of atoms).", "The forces are those of its calculated antiferromagnetic order at 0 K.", "The dispersion's lines are in the reciprocal axes of the conventional cell, and run from Γ up to the wave that doubles the primitive cell. A point with * is interpolated, which is least sure for the lowest branches, and can make a real mode imaginary. On a superlattice under 10 Å across, a low mode with * can be off by half or more, as one was in our test of HfVGe. A mode with * that lies below the lowest calculated one may be the interpolation's own error. Without the LO–TO splitting, its longitudinal modes may be too low at ζ = 0, and any interpolated point is less sure.", "The remaining notes are on the crystal's structure and ground state.", "The crystal's relaxation began in space group I-4 with 11 atoms in the primitive cell, and ended within 0.03 Å of the higher symmetry of space group I-42m.", "The crystal has moments on Cu, which has no U, and in our tests on such compounds the gap in r²SCAN+U was typically a third of HSE06's."]}, "run_times": {"this_property": ["Our DFT code, r²SCAN+U single point, 47 runs (spin-polarised): from 27 s (22 atoms, 256 k-points) to 2.2 min (44 atoms, 128 k-points) on 16 vCPUs (AMD EPYC), summing to 60 min.", "Our DFT code, PBEsol+U single point, 6 runs (22 atoms, spin-polarised): from 10 s to 17 s (both of those: 32 k-points, light settings) on 4 vCPUs (AMD EPYC), summing to 84 s.", "Our DFT code, PBEsol+U single point (22 atoms, 384 k-points, spin-polarised): 21 s on 16 vCPUs (AMD EPYC).", "Our DFT code, PBEsol+U search for the lowest filling of the orbitals, 2 runs (22 atoms, 16 k-points, spin-polarised, light settings): 10 s to 1.8 min each on 4 vCPUs (AMD EPYC).", "Our DFT code, PBEsol+U relaxation (22 atoms, 192 k-points, spin-polarised, 10 steps): 32 s on 16 vCPUs (AMD EPYC).", "Our DFT code, PBEsol+U single point with band energies (22 atoms, 384 k-points, bands at 101 k-points, spin-polarised): 32 s on 16 vCPUs (AMD EPYC).", "phonopy, phonon spectrum and thermal properties from given force constants (11 atoms): 1 s on 4 vCPUs (AMD EPYC).", "phonopy, phonon density of states from given force constants (11 atoms): 2 s on 4 vCPUs (AMD EPYC).", "phonopy, phonon dispersion from given force constants (11 atoms): 2 s on 4 vCPUs (AMD EPYC).", "Together these used 17 vCPU-hours."]}}